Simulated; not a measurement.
{"film": "amorphous In–Zn oxide (In:Zn = 2:1)", "defect": "one H in an oxygen vacancy", "method": "Plane-wave PAW DFT in VASP 6.6.1, with the potentials In_d, Ga_d_GW, Zn, O and H, at 450 eV, in a periodic amorphous cell of about 72 metal atoms, made self-consistent at the one k-point (¼, ¼, ¼). Each run begins with a rough one in PBEsol, which in a charged cell gives a BRMIX warning, as it starts from neutral atoms. Every run is a single point at a structure that r²SCAN relaxed in our DFT code, in a cell that a learned potential had quenched. A defect's structure is a minimum from a search about one site. It needn't be the lowest there, nor its charge the stable one. The cell has one defect for about 100 O, and a uniform background cancels any charge. Its O are matched to the perfect film's by the least movement, which also names any vacant site, and a distance from the defect is from the nearest of that site and its H. r²SCAN and LAK are meta-GGAs, and HSE06 is a screened hybrid. A quadrupole coupling, as NMR sees it, is C_Q = eQV_zz/h, where V_zz is the largest principal value in size of the electric field gradient at the nucleus, with the atoms at rest and no spin. η is that tensor's asymmetry, from 0 to 1, and near 1 the sign of C_Q means little. Q is 2.85783 for ²H, −25.58 for ¹⁷O, 772 for ¹¹⁵In, 107 for ⁷¹Ga and 122 for ⁶⁷Zn, in mb (Pyykkö, Mol. Phys. 116, 1328, 2018), the last good to 8%. The cores are frozen, so their polarisation is left out. The atoms described are any H, any hydroxyl's O, the nearest metal to any H on metal and, where electrons are trapped, the nearby metal or pair of metals whose spheres gain most s electrons in r²SCAN. Beside an H, those must also match the metals that hold the electrons in our DFT code. If that leaves no O or no metal, the most changed one is added, which is that within 4 Å whose 1s level the defect moves most, up or down. In, Ga and Zn count as bonded to O within 2.65, 2.35 and 2.5 Å, and to H within 2.45, 2.2 and 2.25, and H to O within 1.3.", "film's_making": "The film is modelled by 8 cubic, periodic and stoichiometric cells of 168 atoms, with no surface and no hydrogen of their own. A learned potential cooled each from a melt, at 30 K/ps from 1,900 to 700 K, at no pressure. Most compositions were cooled more slowly, but those like this one then tend to crystallise. r²SCAN relaxed the cells to zero pressure, though a cube keeps a shear stress of about 1 GPa, and aged them: it put a vacancy (neutral, and +2) or a proton at each O, or a hydride beside each metal atom, relaxed, undid that and relaxed again, and kept any form that was over 0.04 eV lower with no O–O or metal–metal bond. A wider search can still find lower ones. A sputtered or ALD film isn't made so, and its structure may differ.", "known_errors": "Against PySCF's r²SCAN with all electrons in 11 small molecules, the gradients at In, Ga and Zn were on average 10 to 12% too small with the usual potentials, and 2 to 4% with semicore ones, which free the next s and p shells. With either they were about 4% too small at O, and 3% too large at H. In four cells of amorphous InGaZnO₄, semicore potentials raised In's by 10%, Ga's by 9% and Zn's by 4%. No value here is corrected for that. In five defects' cells with the usual potentials, a cutoff of 600 eV or four k-points moved an element's in r²SCAN by under 1% on average. No larger cell was tried, and no second code has repeated a film.", "lab_check": "Against seven measured couplings of Zn, Ga and O in crystalline oxides and hydroxides, r²SCAN's median miss was 20%, which misses our bar of 15%, LAK's 20% and HSE06's 18%. r²SCAN's were 20 to 26% too small at three Ga, 43% at the one Zn, and up to 17% too large at three O. With semicore potentials, which we tried afterwards, its median miss was 18%. We found none at In or H, or in a film.", "series": "Quadrupole couplings: single H atoms in oxygen vacancies in amorphous In–Zn oxide (In:Zn = 2:1)", "cell": {"name": "cell 8, site 97", "atoms_with_no_defect": "In48 Zn24 O96", "side_Å": 13.08, "film's_density_g/cm³": 6.48}, "charge": "−1", "hydrogen_is": "H on metal", "metals_about_the_vacant_site_in_the_perfect_film": "In3", "atoms_within_4_Å_of_the_defect_or_described_below,_by_their_numbers_in_this_cell,_xyz_in_Å": "the vacant site: 0.03 -0.33 0.20; H 167: 0.00 0.00 0.00; In 32: 1.23 -0.76 -1.12; In 25: -0.51 1.11 1.47; O 92: 0.54 -2.83 -0.66; O 110: -0.49 -0.74 2.88; O 120: 0.25 2.85 0.38; In 29: 1.33 -1.86 2.39; O 159: -2.50 1.40 0.87; O 145: 3.01 -1.08 -0.14; O 102: -2.50 -0.37 -1.79; O 100: 1.88 0.96 -2.29; O 98: 1.37 1.28 2.62; Zn 49: 1.54 2.55 -1.22; O 163: 0.40 -1.31 -2.94; O 74: 2.74 1.87 0.42; O 164: -2.88 -2.07 0.77; In 36: 3.23 0.16 1.58; Zn 70: -1.31 -0.56 -3.34; Zn 66: -2.74 -2.42 -1.06; Zn 65: -3.50 -0.38 1.41; In 17: -3.32 1.56 -1.12; O 133: 0.43 -3.69 2.32", "about_this_form": ["A wider search in r²SCAN has since found a lower form at this site and charge.", "In r²SCAN this form's highest filled level lies over the conduction edge or within 0.3 eV of it, so in a larger cell the band may take its electrons.", "Its H is bonded as at charge +1, and metals nearby trap the two further electrons. Except in Ga-rich films with no In, such forms nearly always lie over their site's form at +1 in HSE06, even with the Fermi level at the conduction edge.", "The film doesn't go back once this defect is undone, so its changes include a lasting rearrangement."], "nuclei": [{"nucleus": "²H of atom 167", "is": "an H on metal", "neighbours_(and_how_many_O_each_metal_has)": "In at 1.83 Å (4 O), In at 1.91 Å (5 O); nearest O at 2.88 and 2.95 Å", "C_Q_MHz": {"r²SCAN": 0.077, "LAK": 0.08, "HSE06": 0.08}, "η": {"r²SCAN": 0.05, "LAK": 0.04, "HSE06": 0.05}}, {"nucleus": "¹⁷O of atom 164", "is": "the most changed O within 4 Å", "neighbours_(and_how_many_O_each_metal_has)": "Zn at 1.87 Å (4 O), Zn at 1.90 Å (4 O), Zn at 1.92 Å (4 O)", "from_the_defect_Å": 3.44, "in_the_perfect_film": "Zn at 1.93 Å (4 O), Zn at 2.02 Å (4 O), Zn at 2.06 Å (4 O), In at 2.14 Å (5 O)", "moved_from_there_Å": 0.29, "in_the_perfect_film_in_r²SCAN": {"C_Q_MHz": 2.19, "η": 0.41}, "C_Q_MHz": {"r²SCAN": 4.45, "LAK": 4.11, "HSE06": 4.62}, "η": {"r²SCAN": 0.63, "LAK": 0.66, "HSE06": 0.64}}, {"nucleus": "¹¹⁵In of atom 32", "is": "the nearest metal to an H on metal", "neighbours": "O at 2.06, 2.07, 2.18 and 2.23 Å; H at 1.83 Å; nearest metal Zn at 3.22 Å", "from_the_defect_Å": 1.83, "in_the_perfect_film": "O at 2.05, 2.05, 2.06, 2.18 and 2.34 Å; nearest metal Zn at 3.27 Å", "moved_from_there_Å": 0.26, "in_the_perfect_film_in_r²SCAN": {"C_Q_MHz": -247, "η": 0.67}, "C_Q_MHz": {"r²SCAN": -170, "LAK": -168, "HSE06": -183}, "η": {"r²SCAN": 0.37, "LAK": 0.36, "HSE06": 0.34}}, {"nucleus": "¹¹⁵In of atom 29", "is": "a metal with a share of the trapped electrons", "neighbours": "O at 2.04, 2.19 and 2.51 Å; nearest metal In at 2.88 Å", "from_the_defect_Å": 2.97, "in_the_perfect_film": "O at 2.08, 2.11, 2.13, 2.14 and 2.23 Å; nearest metal Zn at 3.14 Å", "moved_from_there_Å": 2.17, "s_electrons_gained_in_r²SCAN": 0.28, "in_the_perfect_film_in_r²SCAN": {"C_Q_MHz": -153, "η": 0.74}, "C_Q_MHz": {"r²SCAN": -493, "LAK": -507, "HSE06": -522}, "η": {"r²SCAN": 0.82, "LAK": 0.79, "HSE06": 0.79}}], "other_atoms_within_4_Å": {"columns": "the atom (and its neighbours), its distance from the defect in Å, C_Q in MHz in the perfect film in r²SCAN, the same here in r²SCAN, LAK and HSE06, and η here in r²SCAN", "rows": ["In 25 (5 O and 1 H, was 6 O) 1.91 143 -144 -142 -154 0.69", "O 92 (In3, was In4) 2.69 2.93 -5.55 -5.17 -5.87 0.95", "O 110 (In4) 2.76 3.60 -1.68 -1.55 -1.77 0.33", "O 120 (In2Zn2) 2.88 -2.49 -2.33 -2.19 -2.42 0.94", "O 159 (In3Zn) 2.99 2.57 2.45 2.28 2.57 0.52", "O 145 (In3) 3.09 5.18 5.54 5.16 6.02 0.17", "O 102 (In2Zn2) 3.10 -2.30 -2.33 -2.19 -2.45 0.26", "O 100 (In2Zn2) 3.12 1.94 2.16 1.98 2.31 0.51", "O 98 (In4) 3.21 2.71 1.25 1.16 1.42 0.20", "Zn 49 (5 O, was 4 O) 3.22 -23.2 -17.8 -18.1 -18.7 0.73", "O 163 (In2Zn2) 3.24 3.21 2.26 2.12 2.40 0.49", "O 74 (In3Zn) 3.34 -2.28 -2.31 -2.15 -2.42 0.34", "In 36 (5 O) 3.52 -219 -184 -182 -193 0.21", "Zn 70 (4 O) 3.64 21.0 20.5 20.8 21.0 0.33", "Zn 66 (4 O) 3.69 22.9 -29.1 -29.5 -30.6 0.67", "Zn 65 (4 O) 3.73 10.4 -15.3 -15.5 -16.1 0.92", "In 17 (5 O) 3.84 76 83 82 85 0.86", "O 133 (In3) 3.99 5.90 5.54 5.02 5.82 0.47"]}, "run_times": ["r²SCAN ground state, with core levels and field gradients, in VASP, 2 runs (168 atoms): 753 to 818 s each on 16 vCPUs (AMD EPYC).", "LAK ground state, with core levels and field gradients, in VASP (168 atoms): 1,702 s on 16 vCPUs (AMD EPYC).", "HSE06 ground state, with core levels and field gradients, in VASP (168 atoms): 2,344 s on 16 vCPUs (AMD EPYC)."]}